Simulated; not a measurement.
{"material": "amorphous SiO₂/largely crystalline HfO₂ with an oxide layer of 75% W and 25% Yb", "family": "dipole layers between amorphous silica and largely crystalline hafnia", "design": {"dopant": "W", "codopant": "Yb", "share": 25}, "added_cations_1e14_per_cm2": {"W": 5.44, "Yb": 1.81}, "method": "Learned potentials made this structure. NEP89 quenched the two films, and PET-MAD relaxed them, and then, with every mass set to 25 u, melted the middle of the stack at 5000 K, held it at 3200 K for 4.5 ps, cooled it to 1400 K in 9 ps and then to 100 K, and relaxed it. r²SCAN in VASP at 420 eV (PAW, Γ point, dipole correction) then relaxed it for up to 12 steps, towards 0.12 eV/Å. Atoms tagged 0 stayed where the potentials put them, and those tagged 2 moved as one body. A threshold shift is the vacuum step of a blank, which is the same stack with a layer of HfO₂, less this stack's. The learned potential is poor for open 4f shells, so it melted Lu in place of Yb, and only the DFT relaxation tells the two apart. There Yb is trivalent, with its 4f electrons held in the core, so their levels are left out of the gap. Our DFT code has no PAW file of Eu, Gd or Yb with 4f in the core, so VASP calculated these cells. The undoped ones are our DFT code's.", "check_against_measurements": "This method missed its check: for six elements, differences between mean shifts were 0.32 V off, where 0.25 was allowed and predicting no change gives 0.44. That supports a large change's direction, and not its size. The other quantities are unchecked. No measured shift was compared for W. No measured shift was compared for Yb.", "limits": "There is no silicon channel, gate metal or fixed charge, and the layer was put at the interface by hand. The potentials have no explicit long-range electrostatics. PET-MAD's energies favour large dipoles more than r²SCAN's do, so it probably exaggerates differences between layers. The slab's free faces can set its gap. The melt's height is fixed by an assumed volume for each oxide, which the added thickness mostly repeats.", "note": "This is one small glass. Its step scatters from glass to glass by 0.6 to 1.2 V, depending on the layer, so only the mean of many is a prediction. A state's shares are of its weight inside VASP's PAW spheres, and another division would give other shares.", "zero_of_the_shifts": "The blank only adds HfO₂ to HfO₂, which should shift nothing, yet its vacuum step lies 0.26 ± 0.05 V from that of the stack with no layer, for an unknown cause. So the zero of these shifts is unsure by about that much, and those from the blank were mostly more negative than the measured ones. This layer's mean shift is negative from the blank and positive from the stack with no layer, so the calculation doesn't show which way it moves a threshold.", "threshold_shift_of_all_cells_V": {"mean": -0.183, "standard_error": 0.09, "cells": 126, "mean_from_the_stack_with_no_layer": 0.083}, "r2SCAN": {"vacuum_step_hafnia_less_silica_eV": -0.419, "slab_gap_eV": 1.678, "highest_filled_state_shares": {"O": 0.94, "Si": 0.0, "Hf": 0.06, "W": 0.0, "Yb": 0.0}, "lowest_empty_state_shares": {"O": 0.23, "Si": 0.01, "Hf": 0.02, "W": 0.74, "Yb": 0.0}, "threshold_shift_V": -0.497, "largest_force_left_eV_per_angstrom": 0.097, "dopants": {"W": {"effective_coordination_number": 4.25, "oxygen_bond_angstrom": 1.817, "share_of_its_oxygens_on_Si": 0.31, "share_of_its_oxygens_on_Hf": 0.31}, "Yb": {"effective_coordination_number": 5.1, "oxygen_bond_angstrom": 2.15, "share_of_its_oxygens_on_Si": 0.27, "share_of_its_oxygens_on_Hf": 0.36}}, "Si_O_Si_bridges": 42, "oxygens_on_one_Si": 12, "O_O_bonds": 0}, "structure_from_the_learned_potentials": {"cell_angstrom": [10.5, 10.5, 31.0], "elements": "O O O O O O O O O O Si O O Si O Si O Si Si Si O O Si O Si Si O O O O O O O O O Si Si Si Si O O O O Si Si Si Si O O O O O O Si O Si Si Si O Si Si O O O Si O O O O O O O O O Hf O O Hf O O O O Hf Hf O Hf Hf O O O O O O O Hf Hf Hf O O O Hf O O O O Hf O O O O O Hf Hf O O O O Hf O O O Hf Hf O O Hf Hf O O O Hf O Hf O O Hf Hf O Hf O Hf O O O O W O O O O O O O O Yb O O O W O O W W O O O W O O Yb O W O", "tags": "11111101011001100110110011000111111010000000110010101101010001010100000021221212222211112112111112211221111222121222221121212211222221111121221111111111111111111111111111111", "positions_angstrom": [[2.725, 6.959, 11.82], [9.663, 6.335, 18.254], [8.472, 9.881, 10.405], [0.372, 10.397, 11.07], [10.116, 4.391, 10.776], [7.455, 0.77, 15.13], [4.453, 9.65, 6.993], [7.809, 0.935, 12.534], [8.537, 1.467, 6.544], [8.499, 6.753, 11.098], [2.798, 5.628, 10.915], [7.376, 3.233, 5.231], [0.946, 4.693, 7.233], [0.792, 9.921, 12.545], [6.0, 0.059, 10.829], [6.876, 3.673, 9.155], [5.668, 2.308, 6.756], [0.175, 1.471, 14.513], [1.136, 4.147, 10.23], [7.638, 4.477, 6.272], [7.544, 4.607, 10.257], [6.974, 2.117, 9.617], [7.037, 1.801, 6.017], [3.736, 7.984, 9.052], [7.84, 1.863, 13.839], [9.923, 10.124, 9.768], [4.227, 7.091, 6.645], [0.634, 2.072, 6.825], [2.06, 8.692, 7.126], [7.414, 8.838, 12.474], [2.333, 10.401, 12.749], [4.31, 5.704, 10.458], [0.758, 8.318, 12.81], [6.836, 3.067, 13.955], [6.553, 6.378, 12.965], [10.15, 5.696, 7.257], [7.116, 7.345, 11.846], [1.544, 3.213, 7.562], [5.978, 0.838, 9.404], [6.539, 0.26, 5.64], [0.088, 8.867, 8.959], [5.784, 6.479, 8.622], [7.687, 3.846, 7.77], [4.573, 2.698, 7.882], [4.372, 3.504, 15.976], [4.89, 7.058, 9.789], [0.469, 8.68, 7.377], [9.09, 5.178, 6.132], [5.912, 7.746, 10.805], [5.279, 3.87, 8.797], [10.455, 7.229, 15.715], [10.352, 9.984, 6.601], [2.228, 4.184, 11.491], [7.403, 10.188, 11.578], [9.738, 0.863, 8.731], [2.009, 7.372, 13.166], [5.798, 6.813, 7.015], [8.942, 5.438, 10.234], [4.536, 1.378, 8.838], [9.944, 0.983, 7.131], [3.575, 8.362, 7.463], [4.595, 7.467, 16.328], [6.461, 5.6, 6.186], [1.71, 5.615, 9.687], [6.073, 9.755, 6.856], [4.083, 1.885, 12.199], [9.519, 5.755, 8.75], [6.605, 8.215, 6.704], [3.15, 3.108, 7.222], [6.627, 10.364, 8.272], [1.504, 2.949, 9.15], [10.481, 7.232, 6.86], [4.566, 1.378, 23.951], [8.258, 3.709, 17.423], [1.064, 8.099, 25.341], [1.062, 9.353, 23.758], [8.122, 10.279, 20.162], [6.313, 5.514, 24.24], [2.374, 1.326, 18.058], [1.066, 6.627, 23.953], [6.312, 4.139, 25.711], [8.06, 9.355, 23.758], [9.814, 5.516, 24.241], [4.566, 2.847, 25.342], [6.5, 5.18, 21.995], [1.167, 4.01, 21.673], [9.524, 1.238, 20.547], [3.752, 4.789, 19.504], [8.063, 6.63, 23.951], [2.774, 8.022, 21.57], [2.636, 5.382, 22.057], [1.067, 4.101, 23.761], [6.277, 0.074, 22.077], [7.195, 0.828, 18.056], [9.829, 6.557, 20.436], [1.116, 9.324, 21.536], [3.34, 2.849, 19.183], [2.816, 1.7, 25.768], [2.814, 4.14, 25.719], [10.497, 9.674, 17.596], [8.155, 3.967, 21.674], [9.809, 1.701, 25.768], [2.816, 6.951, 25.769], [6.175, 7.995, 21.817], [0.921, 5.226, 20.086], [2.642, 6.445, 20.288], [8.011, 7.561, 20.169], [6.313, 9.391, 25.716], [8.064, 1.382, 23.942], [4.564, 6.629, 23.949], [2.788, 10.447, 22.108], [9.812, 0.265, 24.242], [6.286, 0.823, 20.168], [6.313, 6.948, 25.768], [9.814, 6.95, 25.767], [4.57, 9.354, 23.756], [4.561, 4.102, 23.76], [2.814, 0.265, 24.241], [4.851, 9.998, 19.915], [9.761, 5.324, 22.1], [1.063, 1.377, 23.958], [4.436, 9.193, 21.643], [4.566, 8.099, 25.34], [9.879, 8.06, 21.83], [2.814, 9.392, 25.71], [8.064, 2.849, 25.337], [4.31, 5.798, 17.79], [2.189, 2.654, 20.727], [8.064, 4.107, 23.755], [6.318, 1.698, 25.765], [8.063, 8.099, 25.342], [9.812, 4.142, 25.712], [6.316, 0.262, 24.24], [0.941, 7.819, 19.864], [9.842, 0.041, 22.134], [6.345, 6.46, 20.482], [8.033, 8.994, 21.696], [9.343, 2.328, 14.237], [1.064, 2.85, 25.345], [5.178, 4.883, 15.831], [2.815, 5.512, 24.245], [9.809, 9.392, 25.713], [4.576, 7.092, 19.745], [9.096, 5.26, 13.939], [4.159, 0.094, 14.607], [3.217, 1.374, 13.547], [9.958, 2.834, 21.657], [9.961, 1.94, 18.596], [8.233, 5.062, 19.951], [1.55, 5.962, 13.838], [3.073, 8.118, 14.163], [6.329, 5.734, 18.415], [5.348, 9.84, 16.655], [7.673, 2.285, 20.745], [0.78, 7.698, 17.661], [5.386, 2.306, 16.563], [5.105, 2.275, 19.555], [0.716, 0.147, 19.893], [6.351, 0.802, 16.555], [1.472, 2.122, 13.761], [7.828, 6.08, 16.24], [8.106, 5.356, 17.847], [0.65, 0.794, 17.933], [0.371, 4.444, 16.04], [10.426, 0.044, 13.764], [2.564, 6.651, 18.03], [0.033, 5.664, 14.883], [3.433, 3.87, 17.235], [2.473, 9.168, 16.624], [6.968, 5.105, 14.466], [0.485, 1.292, 16.093], [3.852, 8.917, 15.639], [3.732, 2.801, 14.71]]}, "structure_after_r2SCAN": {"cell_angstrom": [10.5, 10.5, 31.0], "elements": "O O O O O O O O O O Si O O Si O Si O Si Si Si O O Si O Si Si O O O O O O O O O Si Si Si Si O O O O Si Si Si Si O O O O O O Si O Si Si Si O Si Si O O O Si O O O O O O O O O Hf O O Hf O O O O Hf Hf O Hf Hf O O O O O O O Hf Hf Hf O O O Hf O O O O Hf O O O O O Hf Hf O O O O Hf O O O Hf Hf O O Hf Hf O O O Hf O Hf O O Hf Hf O Hf O Hf O O O O W O O O O O O O O Yb O O O W O O W W O O O W O O Yb O W O", "tags": "11111101011001100110110011000111111010000000110010101101010001010100000021221212222211112112111112211221111222121222221121212211222221111121221111111111111111111111111111111", "positions_angstrom": [[2.716, 6.942, 11.86], [9.506, 6.432, 18.386], [8.474, 9.924, 10.447], [0.371, 10.417, 11.082], [10.114, 4.385, 10.777], [7.312, 0.806, 15.22], [4.453, 9.65, 6.993], [7.706, 0.938, 12.614], [8.537, 1.467, 6.544], [8.501, 6.747, 11.116], [2.793, 5.626, 10.937], [7.376, 3.233, 5.231], [0.946, 4.693, 7.233], [0.784, 9.97, 12.573], [5.991, 0.061, 10.828], [6.876, 3.673, 9.155], [5.668, 2.308, 6.756], [0.095, 1.472, 14.598], [1.136, 4.142, 10.239], [7.638, 4.477, 6.272], [7.547, 4.61, 10.249], [6.977, 2.115, 9.606], [7.037, 1.801, 6.017], [3.736, 7.984, 9.052], [7.739, 1.868, 13.928], [9.924, 10.13, 9.785], [4.227, 7.091, 6.645], [0.634, 2.072, 6.825], [2.06, 8.692, 7.126], [7.401, 8.834, 12.483], [2.309, 10.486, 12.792], [4.302, 5.706, 10.468], [0.766, 8.361, 12.81], [6.775, 3.11, 14.029], [6.56, 6.369, 12.993], [10.15, 5.696, 7.257], [7.114, 7.335, 11.867], [1.544, 3.213, 7.562], [5.978, 0.838, 9.404], [6.539, 0.26, 5.64], [0.088, 8.867, 8.959], [5.784, 6.479, 8.622], [7.687, 3.846, 7.77], [4.573, 2.698, 7.882], [4.256, 3.587, 16.092], [4.89, 7.055, 9.794], [0.469, 8.68, 7.377], [9.09, 5.178, 6.132], [5.92, 7.728, 10.812], [5.279, 3.87, 8.797], [10.388, 7.219, 15.827], [10.352, 9.984, 6.601], [2.223, 4.176, 11.502], [7.381, 10.2, 11.612], [9.738, 0.863, 8.731], [1.994, 7.398, 13.193], [5.798, 6.813, 7.015], [8.945, 5.439, 10.24], [4.536, 1.378, 8.838], [9.944, 0.983, 7.131], [3.575, 8.362, 7.463], [4.419, 7.469, 16.432], [6.461, 5.6, 6.186], [1.709, 5.615, 9.699], [6.073, 9.755, 6.856], [4.071, 1.973, 12.317], [9.519, 5.755, 8.75], [6.605, 8.215, 6.704], [3.15, 3.108, 7.222], [6.627, 10.364, 8.272], [1.504, 2.949, 9.15], [10.481, 7.232, 6.86], [4.376, 1.489, 24.056], [8.092, 3.793, 17.523], [0.874, 8.21, 25.446], [0.871, 9.464, 23.862], [7.938, 10.385, 20.287], [6.123, 5.625, 24.345], [2.208, 1.421, 18.194], [0.876, 6.738, 24.058], [6.122, 4.251, 25.816], [7.87, 9.466, 23.863], [9.623, 5.627, 24.345], [4.376, 2.958, 25.447], [6.335, 5.297, 22.104], [0.991, 4.117, 21.787], [9.339, 1.346, 20.658], [3.558, 4.864, 19.641], [7.873, 6.741, 24.055], [2.632, 8.153, 21.637], [2.444, 5.502, 22.17], [0.877, 4.212, 23.866], [6.074, 0.2, 22.188], [7.026, 0.896, 18.152], [9.655, 6.664, 20.568], [0.946, 9.421, 21.653], [3.173, 2.939, 19.307], [2.625, 1.811, 25.873], [2.623, 4.252, 25.824], [10.352, 9.71, 17.711], [7.982, 4.078, 21.794], [9.619, 1.812, 25.873], [2.626, 7.062, 25.873], [5.98, 8.111, 21.9], [0.744, 5.331, 20.211], [2.47, 6.543, 20.415], [7.846, 7.662, 20.307], [6.123, 9.502, 25.821], [7.874, 1.494, 24.047], [4.374, 6.74, 24.054], [2.591, 10.559, 22.216], [9.621, 0.376, 24.346], [6.123, 0.931, 20.285], [6.122, 7.06, 25.872], [9.624, 7.062, 25.871], [4.38, 9.465, 23.86], [4.371, 4.213, 23.864], [2.623, 0.376, 24.345], [4.701, 10.104, 20.021], [9.574, 5.435, 22.217], [0.873, 1.489, 24.062], [4.26, 9.352, 21.769], [4.375, 8.21, 25.445], [9.701, 8.174, 21.942], [2.624, 9.503, 25.814], [7.874, 2.96, 25.442], [4.154, 5.877, 17.96], [2.022, 2.77, 20.849], [7.874, 4.218, 23.86], [6.128, 1.809, 25.87], [7.873, 8.21, 25.446], [9.622, 4.254, 25.817], [6.126, 0.373, 24.345], [0.768, 7.909, 19.992], [9.657, 0.16, 22.237], [6.177, 6.574, 20.605], [7.856, 9.097, 21.812], [9.25, 2.306, 14.314], [0.874, 2.962, 25.45], [5.11, 4.927, 15.929], [2.624, 5.624, 24.35], [9.619, 9.503, 25.818], [4.408, 7.13, 19.81], [9.035, 5.254, 14.064], [4.064, 0.191, 14.744], [3.15, 1.462, 13.65], [9.785, 2.963, 21.707], [9.755, 1.989, 18.683], [8.062, 5.169, 20.068], [1.509, 6.01, 13.886], [3.049, 8.167, 14.178], [6.172, 5.841, 18.533], [5.219, 9.815, 16.78], [7.494, 2.385, 20.887], [0.634, 7.75, 17.798], [5.223, 2.331, 16.642], [4.944, 2.361, 19.623], [0.535, 0.234, 20.01], [6.185, 0.826, 16.642], [1.376, 2.164, 13.853], [7.693, 6.179, 16.345], [7.945, 5.45, 17.968], [0.488, 0.848, 18.063], [0.396, 4.428, 16.1], [10.394, 0.061, 13.793], [2.407, 6.722, 18.158], [0.012, 5.668, 14.964], [3.33, 3.952, 17.36], [2.312, 9.183, 16.67], [6.9, 5.145, 14.571], [0.371, 1.291, 16.179], [3.736, 8.943, 15.724], [3.601, 2.916, 14.812]]}, "run_times": ["melt and quench of 2 cells with the learned potential PET-MAD, 64 runs (173 atoms): 2,274 to 6,916 s each on 4 vCPUs (AMD EPYC, Intel Xeon).", "r²SCAN relaxation in VASP, 128 runs (173 atoms): 1,358 to 14,206 s each on 16 vCPUs (AMD EPYC, Intel Xeon).", "HSE06 single point in VASP, 4 runs (173 atoms): 2,264 to 3,886 s each on 16 vCPUs (AMD EPYC, Intel Xeon)."]}